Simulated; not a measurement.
{"formula": "Zr2Co", "space_group": "I4/mcm", "property": "relaxed structure and ground state", "method": {"name": "PBE", "program": "dft", "in_general": "The crystal is relaxed with density functional theory in a plane-wave PAW code, using PBE, a GGA functional, with spin. DFT starts from a learned potential's guess (PET-MAD or PET-OMat) where that lies near the starting structure, and from the starting structure too where the guess goes far. A few collinear magnetic orders are tried wherever a moment survives, and the relaxation keeps the starting symmetry unless such an order lowers it. All this is at 0 K, for perfectly ordered crystals, without zero-point energy, spin–orbit coupling, a Hubbard U or long-range dispersion forces."}, "values": {"volume_Å3_per_atom": 18.44, "density_g_per_cm3": 7.25, "formation_energy_eV_per_atom": -0.269, "band_gap_eV": 0.0, "magnetic_order": "none"}, "structure": {"cell": {"a": 6.33, "c": 5.521}, "sites": [["Zr", "8h", 0.1723, 0.6723, 0], ["Co", "4a", 0, 0, 0.25]], "relaxed_in": "PBE", "starting_structure": "a measured one from the Crystallography Open Database", "before_relaxation": {"space_group": "I4/mcm", "cell": {"a": 6.364, "c": 5.518}, "sites": [["Zr", "8h", 0.1704, 0.6704, 0], ["Co", "4a", 0, 0, 0.25]]}}, "measured": ["Measured at an unlisted temperature: a = 6.364 Å and c = 5.518 Å (Havinga et al., Journal of the Less-Common Metals 27, 169, 1972; COD 1524514). The relaxed volume is 1.0% smaller. In the measured cell, the relaxed fractional coordinates put every atom within 0.02 Å of its measured place."], "notes_on_the_results": {"notes": ["Relaxed Zr₂Co: space group I4/mcm, 6 atoms in the primitive cell, 18.44 Å³ per atom, 7.25 g/cm³", "Neighbours: Zr has 4 Co at 2.72 Å and 11 Zr (3 at 3.09, 4 at 3.31 and 4 at 3.52 Å). Co has 8 Zr at 2.72 Å and 2 Co at 2.76 Å.", "Formation energy: −0.269 eV per atom, from hcp Zr (space group P6_3/mmc) and ferromagnetic hcp Co (space group P6_3/mmc).", "Magnetism: no moments. No lower state came from starting with parallel or opposed spins.", "Band gap (PBE): none, so it is a metal. The density of states at the Fermi level, averaged over about 0.1 eV, is 1.35 per eV per atom."]}, "run_times": {"this_calculation": ["PBE single point, 12 runs: from 3 s (6 atoms, 288 k-points, light settings) to 11 s (12 atoms, 144 k-points, spin-polarised, light settings) on 4 vCPUs, summing to 79 s.", "PBE single point (12 atoms, 180 k-points, spin-polarised, light settings): 10 s on 16 vCPUs (AMD EPYC).", "PBE relaxation (6 atoms, 7×7×7 k-mesh, 5 steps): 6 s on 4 vCPUs (AMD EPYC).", "PBE single point with band energies (6 atoms, 8×8×8 k-mesh, bands at 197 k-points): 20 s on 4 vCPUs (Intel Xeon).", "Together these used 9.7 vCPU-minutes."]}}